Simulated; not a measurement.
{"material": "Pmmn Cu₃Ge(001) on Pnma ZrPtGe(101)", "family": "joints between two conductors", "design": {"substrate": "ZrPtGe", "film": "Cu3Ge", "fit": 1}, "method": "One abrupt interface between two stoichiometric slabs in vacuum, at 0 K, with the film strained to the substrate. Indices are on the axes of each space group's standard setting. Each crystal was relaxed beforehand in r²SCAN+rVV10 in VASP. The learned potential PET-MAD ranked its faces and endings, and with D3 chose the arrangement, and but for magnetic metals and some other magnets set the film's thinning and inner displacements and each slab's far face, which DFT holds as they are. r²SCAN+rVV10 in our DFT code (PAW, 480 eV, dipole correction) relaxed up to 6 Å on each side of the interface, and the same atoms of each slab alone, for up to three pairs of endings. The values are those of the pair with the highest work of separation less the cost of its two cuts, which is the potential's less what the bare slabs gain in DFT.", "check_against_measurements": {"summary": "The works were compared with published values for 30 pairs. The 6 pairs of solid elements, whose values rest on estimated surface energies, were 0.27 J/m² off (root mean square), but the 24 of a metal on a carbide, nitride or boride, mostly measured as liquid drops and then raised by 28% (the median by which the solid metals' calculated surface energies exceed their liquids' measured surface tensions), were 1.3 J/m² too high on average, and their differences hardly beat predicting none (1.15 against 1.26 J/m²). The work functions of 41 faces, nearly all of elements, were 0.31 eV off, and 0.11 eV too low on average. Works between other compounds, and the distance, are unchecked. About a fifth of the library was added after this comparison: most of its magnets, ordered alloys and semimetals, every crystal of over 24 atoms, and those with Pr, Nd or a noble gas.", "properties": {"work of separation": {"bar": "missed, with an error in a change of 1.18 J/m², against a bar of 0.45 and 1.44 for predicting no change", "least_change_taken_as_resolved": "1.45 J/m²"}, "contact potential": {"bar": "missed, with an error in a change of 0.41 eV, against a bar of 0.30 and 0.82 for predicting no change", "least_change_taken_as_resolved": "0.45 eV"}}}, "warnings": ["Nothing tests how far the two crystals would react in time, or whether this interface could be grown. Other faces, endings or oxygen contents can give very different values."], "substrate": {"formula": "ZrPtGe", "space_group": "Pnma", "lattice_lengths_A": [6.677, 3.977, 7.685], "face": "(101)", "cells_in_the_ending": 1, "outer_planes_before_relaxing": "PtGe, Pt at 0.6 Å, Zr₂ at 1.2 Å, Ge at 1.4 Å", "on_the_relaxed_bare_face": "each element's outermost atom lies at a depth of 0.0 Å for Ge, 0.5 Å for Pt and 0.9 Å for Zr", "bare_work_function_eV": 4.63}, "film": {"formula": "Cu3Ge", "space_group": "Pmmn", "lattice_lengths_A": [4.158, 5.218, 4.519], "face": "(001)", "cells_in_the_ending": 1, "outer_planes_before_relaxing": "CuGe, Cu₂ at 0.8 Å, Cu₂ at 2.3 Å, CuGe at 3.0 Å", "on_the_relaxed_bare_face": "each element's outermost atom lies at a depth of 0.0 Å for Ge and 0.2 Å for Cu", "note": "The lattice lengths are the unstrained crystal's, and the bare levels the strained film's.", "bare_work_function_eV": 4.68}, "fit": "2 cells of Cu₃Ge(001) on 1 of ZrPtGe(101), with [100] along [010], in 40.5 Å² and 84 atoms; the film is strained by −2.5% and −4.3% in the plane and +4.4% along its normal", "values": {"work_of_separation_J_per_m2": 2.74, "shortest_distance_across_A": 2.48, "contact_potential_eV": 0.05}, "standard_errors": {"work_of_separation_J_per_m2": 0.12, "contact_potential_eV": 0.36, "shortest_distance_across_A": 0.11}, "definitions": {"work_of_separation_J_per_m2": "The energy to part the interface into two relaxed slabs, with the film still strained.", "shortest_distance_across_A": "The shortest distance between an atom of the substrate and one of the film.", "contact_potential_eV": "The film's work function less the substrate's, on the bare faces that join.", "standard_errors": "Rough allowances for tied endings, a field in a slab, charge in r²SCAN's bands or a semimetal's gap on the k-mesh. They aren't statistical, and leave out the method's own error."}, "search": ["the learned potential PET-MAD, with D3's dispersion, relaxed 48 placings of 6 pairs of endings, and has a work of separation of 2.85 J/m² for this one", "ZrPtGe ends, before relaxing and in one cell of its face, in PtGe, Pt at 0.6 Å, Zr₂ at 1.2 Å, Ge at 1.4 Å", "Cu₃Ge ends, before relaxing and in one cell of its face, in CuGe, Cu₂ at 0.8 Å, Cu₂ at 2.3 Å, CuGe at 3.0 Å"], "other_endings": ["in the same DFT with Cu₃Ge ending in Cu₂, CuGe at 0.8 Å, CuGe at 2.3 Å, which ranks 0.01 J/m² behind: contact potential −0.11 eV and work of separation 2.88 J/m², with a bare work function of 4.52 eV for Cu₃Ge and Cu–Ge nearest across (its joined cell's furthest atom, of Ge, moved 1.18 Å)", "in the same DFT with ZrPtGe ending in ZrGe, Zr at 0.4 Å, Pt at 0.8 Å, PtGe at 1.3 Å, which ranks 0.19 J/m² behind: contact potential +0.77 eV and work of separation 2.50 J/m², with a bare work function of 3.91 eV for ZrPtGe and Cu–Ge nearest across (its joined cell's furthest atom, of Ge, moved 0.49 Å)", "another pair of endings ties with the first, in this ranking or in the potential's alone, so its values could have come first"], "bonding": "shortest distance across 2.48 Å (Cu–Pt, the film's atom first); contacts within 1.17 times their covalent radii and 0.7 Å of both atoms' shortest: Cu–Pt 4.9 per nm² at 2.48–2.77 Å, Cu–Ge 9.9 per nm² at 2.49–2.77 Å, Ge–Pt 4.9 per nm² at 2.50–2.55 Å, Cu–Zr 9.9 per nm² at 2.88–3.11 Å, Ge–Zr 7.4 per nm² at 3.06–3.12 Å", "structure": {"cell_A": [[3.977, 0.0, 0.0], [0.0, 10.18, 0.0], [0.0, 0.0, 40.96]], "symbols": "Pt Ge Pt Zr Zr Ge Ge Zr Zr Pt Ge Pt Pt Ge Pt Zr Zr Ge Ge Zr Zr Pt Ge Pt Pt Ge Pt Zr Zr Ge Ge Zr Zr Pt Ge Pt Cu Ge Cu Cu Cu Cu Ge Cu Cu Ge Cu Cu Cu Cu Ge Cu Cu Ge Cu Cu Cu Cu Ge Cu Cu Ge Cu Cu Cu Cu Ge Cu Cu Ge Cu Cu Cu Cu Ge Cu Cu Ge Cu Cu Cu Cu Ge Cu", "substrate_atoms": 36, "positions_from_the_learned_potential_A": [[0.99, 9.46, 6.82], [2.98, 4.26, 6.51], [0.99, 5.57, 7.14], [2.98, 7.57, 7.32], [0.99, 2.58, 7.53], [2.98, 0.61, 7.36], [0.99, 6.9, 9.23], [2.98, 4.78, 9.31], [0.99, 9.73, 9.44], [2.98, 1.62, 9.79], [0.99, 3.16, 10.3], [2.99, 7.62, 10.53], [1.0, 5.51, 11.37], [2.98, 9.88, 11.56], [0.99, 1.22, 11.99], [2.98, 3.44, 12.4], [0.99, 8.29, 12.67], [2.98, 6.2, 12.78], [0.99, 2.56, 14.13], [2.98, 0.47, 14.24], [0.99, 5.32, 14.51], [2.98, 7.54, 14.92], [0.99, 9.07, 15.34], [2.99, 3.16, 15.58], [1.0, 1.21, 16.42], [2.98, 5.49, 16.58], [1.0, 7.0, 16.96], [2.98, 9.26, 17.39], [0.99, 3.89, 17.7], [2.99, 1.74, 17.9], [0.99, 8.26, 19.11], [2.98, 6.23, 19.24], [0.99, 0.94, 20.07], [2.98, 3.27, 19.79], [0.99, 4.71, 20.46], [2.98, 9.02, 20.28], [0.98, 2.32, 34.36], [0.98, 4.86, 34.45], [2.97, 3.61, 33.66], [2.97, 1.03, 33.66], [0.98, 3.6, 32.13], [0.98, 1.03, 32.13], [2.97, 2.32, 31.38], [2.97, 4.86, 31.34], [0.98, 2.32, 29.86], [0.98, 4.86, 29.78], [2.97, 3.6, 29.04], [2.97, 1.04, 29.03], [0.98, 3.58, 27.52], [0.98, 1.05, 27.52], [2.97, 2.32, 26.79], [2.97, 4.86, 26.69], [0.98, 2.44, 25.28], [0.98, 4.93, 25.17], [2.97, 3.65, 24.31], [2.97, 1.11, 24.58], [0.98, 3.72, 22.86], [0.98, 1.26, 23.05], [2.97, 2.39, 22.09], [2.97, 4.96, 21.94], [0.98, 7.41, 34.36], [0.98, 9.95, 34.45], [2.97, 8.7, 33.66], [2.97, 6.12, 33.66], [0.98, 8.69, 32.13], [0.98, 6.12, 32.13], [2.97, 7.41, 31.38], [2.97, 9.95, 31.34], [0.98, 7.41, 29.86], [0.98, 9.95, 29.78], [2.97, 8.69, 29.04], [2.97, 6.13, 29.03], [0.98, 8.67, 27.52], [0.98, 6.14, 27.52], [2.97, 7.41, 26.72], [2.97, 9.93, 26.73], [0.98, 7.48, 25.16], [0.98, 9.97, 25.11], [2.97, 8.7, 24.27], [2.97, 6.17, 24.38], [0.98, 8.85, 22.25], [0.98, 6.26, 22.87], [2.97, 7.39, 22.11], [2.97, 0.09, 22.36]], "relaxed_positions_A": [[0.99, 9.46, 6.82], [2.98, 4.26, 6.51], [0.99, 5.57, 7.14], [2.98, 7.57, 7.32], [0.99, 2.58, 7.53], [2.98, 0.61, 7.36], [0.99, 6.9, 9.23], [2.98, 4.78, 9.31], [0.99, 9.73, 9.44], [2.98, 1.62, 9.79], [0.99, 3.16, 10.3], [2.99, 7.62, 10.53], [1.0, 5.51, 11.37], [2.98, 9.88, 11.56], [0.99, 1.22, 11.99], [2.98, 3.44, 12.4], [0.99, 8.29, 12.67], [2.98, 6.2, 12.78], [0.99, 2.56, 14.13], [2.98, 0.47, 14.24], [0.99, 5.32, 14.51], [2.98, 7.54, 14.92], [0.99, 9.08, 15.33], [2.98, 3.16, 15.59], [0.99, 1.19, 16.48], [2.98, 5.47, 16.61], [0.99, 7.01, 16.96], [2.98, 9.22, 17.37], [0.99, 3.88, 17.75], [2.98, 1.73, 17.98], [0.99, 8.19, 19.18], [2.98, 6.3, 19.26], [0.99, 1.06, 20.25], [2.98, 3.32, 19.84], [0.99, 4.78, 20.51], [2.98, 9.29, 20.09], [0.99, 2.44, 34.54], [0.99, 4.99, 34.63], [2.98, 3.73, 33.84], [2.98, 1.15, 33.84], [0.99, 3.72, 32.31], [0.99, 1.16, 32.31], [2.98, 2.44, 31.56], [2.98, 4.99, 31.52], [0.99, 2.44, 30.04], [0.99, 4.98, 29.96], [2.98, 3.72, 29.22], [2.98, 1.16, 29.21], [0.99, 3.7, 27.7], [0.99, 1.17, 27.7], [2.98, 2.45, 26.89], [2.98, 4.98, 26.82], [0.99, 2.51, 25.38], [0.99, 5.02, 25.27], [2.98, 3.72, 24.36], [2.98, 1.19, 24.63], [0.99, 3.82, 22.91], [0.99, 1.31, 23.13], [2.98, 2.39, 22.17], [2.98, 5.07, 21.98], [0.99, 7.53, 34.54], [0.99, 10.08, 34.63], [2.98, 8.82, 33.84], [2.98, 6.24, 33.84], [0.99, 8.81, 32.31], [0.99, 6.25, 32.31], [2.98, 7.53, 31.56], [2.98, 10.08, 31.52], [0.99, 7.53, 30.04], [0.99, 10.07, 29.96], [2.98, 8.81, 29.22], [2.98, 6.25, 29.21], [0.99, 8.79, 27.7], [0.99, 6.26, 27.7], [2.98, 7.51, 26.85], [2.98, 10.06, 26.91], [0.99, 7.5, 25.3], [0.99, 10.07, 25.28], [2.98, 8.78, 24.54], [2.98, 6.23, 24.38], [0.99, 8.82, 23.0], [0.99, 6.34, 22.8], [2.98, 7.67, 22.06], [2.98, 0.01, 22.4]], "largest_force_eV_per_A": 0.055}, "run_times": ["structure search with the learned potential PET-MAD and D3 (84 atoms): 211 s on 16 vCPUs (AMD EPYC).", "r²SCAN+rVV10 relaxation of a slab in our DFT code, 7 runs (36 to 84 atoms): 31 to 438 s each on 16 vCPUs (AMD EPYC).", "r²SCAN+rVV10 single point of a slab in our DFT code, 7 runs (36 to 84 atoms): 40 to 239 s each on 16 vCPUs (AMD EPYC, Intel Xeon)."]}